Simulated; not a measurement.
{"formula": "LaFe4Al", "space_group": "Cmmm", "property": "Bader charges", "method": {"name": "r²SCAN, with Bader's analysis of the density", "program": "our DFT code", "known_error": "In our tests on over 100 crystals, our DFT code's and VASP's mean charges of an element differed by 0.01 e in the median, and by about 0.3 e at most, in perchlorates, where our DFT code's match a calculation with all the electrons."}, "notes": ["Sites are numbered by element in the order of the structure's list, and are given only where an element's atoms differ by 0.05 e or more.", "A Bader charge is not an oxidation state: in a salt it's usually smaller, and in an alloy it also counts how the atoms share the space.", "Our own script averages the atoms' charges, and gives any maximum of the density on a bond between two like atoms of a non-metal or metalloid to those atoms.", "Electrons between the atoms, as in an electride, count as an atom's unless the density has a maximum there.", "The remaining notes are on the crystal's structure and ground state.", "r²SCAN puts the magnetic metals Cr, Fe and Co too low in energy beside many of their compounds, so one that has been made can seem unstable, most of all where that element is among its competing phases.", "r²SCAN can give a metal moments that are too large, or that the real one lacks, and can choose the wrong order."], "values": {"mean_charges_e": {"La": 1.35, "Fe": -0.48, "Al": 0.57}, "charges_of_unlike_sites_e": {"Fe1": -0.42, "Fe2": -0.54}, "mean_basin_volumes_Å3": {"La": 21.0, "Fe": 15.9, "Al": 13.5}}, "structure": {"cell": {"a": 5.271, "b": 9.321, "c": 3.998}, "sites": [["La", "2a", 0, 0, 0], ["Fe", "4f", 0.25, 0.25, 0.5], ["Fe", "4i", 0, 0.3202, 0], ["Al", "2c", 0.5, 0, 0.5]], "relaxed_in": "r²SCAN", "starting_structure": "a guess, made by putting other elements into another crystal's structure, and relaxing or resizing it with learned potentials"}, "ground_state": {"method": "r²SCAN", "program": "our DFT code", "energy_above_hull_meV_per_atom": 120, "magnetic_order": "antiferromagnetic"}, "run_times": {"this_property": ["Our DFT code, r²SCAN single point with Bader charges (12 atoms, 480 k-points, spin-polarised): 34 s on 16 vCPUs (AMD EPYC)."]}}